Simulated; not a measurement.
{"formula": "Y2MnScS6", "space_group": "P2_1/c", "property": "phonon spectrum", "method": {"name": "harmonic phonons by finite displacements in r²SCAN", "program": "The DFT code for the forces and phonopy 4.13 for the dynamical matrices, with our own scripts for the force constants, their interpolation and the sums", "known_error": "In our tests of r²SCAN on magnetic insulators, mostly with a U, the highest optical frequency at Γ, without any longitudinal shift, was typically 1% from the measured one and at worst 35% (17 crystals), and the entropy, which lacks the spins' part, up to 22% too low (4). Those tests had phonopy's usual interpolation, and not this one, which hasn't been tested against measurement. It's least sure for the softest sound waves, which it can make too stiff or too soft, and so for the displacements, above all in layers, chains or molecules."}, "notes": ["The force constants are from frozen waves at 8 distinct wavevectors, on a superlattice that is at least 12 Å across.", "Its magnetic state has less symmetry than its space group, as has any distortion that comes with it, which can split modes, and where it makes two kinds of one named point, the softer is listed.", "The sums over the modes are given whether or not the crystal survives to each temperature, and leave out anharmonicity, thermal expansion and the spins' part.", "An instability between the calculated wavevectors could be missed, as could a weak one to a uniform strain.", "The Debye temperature is that of a Debye spectrum with the same mean frequency, and can lie far from the usual one, which rests on the sound waves.", "Wavevectors q are in the reciprocal axes of the conventional cell.", "The remaining notes are on the crystal's structure and ground state.", "r²SCAN can choose the wrong magnetic order, or give one to a crystal that really has none."], "caution": "Some of these results are doubtful; see the notes after them.", "values": {"has_imaginary_modes": false, "highest_frequency_cm-1": 369, "optical_frequencies_at_gamma_cm-1": [45, 85, 96, 98, 98, 99, 107, 116, 122, 123, 125, 126, 136, 136, 149, 153, 159, 168, 170, 175, 180, 184, 188, 189, 192, 193, 194, 206, 210, 216, 218, 220, 227, 232, 235, 256, 257, 258, 262, 264, 274, 276, 281, 283, 294, 294, 295, 305, 307, 309, 318, 319, 326, 329, 341, 342, 343], "frequencies_at_zone_boundary_cm-1": {"q = (0, 0, 1/2)": [42, 42, 63, 63, 71, 71, 93, 94, 108, 108, 112, 112, 130, 130, 139, 139, 142, 142, 157, 157, 166, 166, 180, 180, 190, 190, 193, 194, 205, 205, 209, 209, 213, 213, 220, 220, 229, 230, 255, 255, 265, 265, 273, 273, 275, 275, 289, 289, 294, 294, 296, 297, 311, 311, 338, 339, 344, 344, 359, 359], "q = (0, 1/2, 1/2)": [52, 52, 57, 57, 89, 89, 95, 95, 102, 102, 115, 116, 144, 144, 146, 146, 152, 152, 166, 166, 169, 169, 174, 174, 177, 178, 190, 190, 198, 199, 199, 200, 227, 228, 231, 231, 237, 238, 248, 249, 253, 253, 263, 264, 272, 272, 288, 288, 302, 303, 303, 304, 313, 313, 318, 318, 359, 359, 368, 369], "q = (1/2, 1/2, 1/2)": [53, 53, 75, 76, 86, 86, 95, 95, 99, 99, 115, 115, 123, 123, 130, 130, 130, 131, 154, 154, 167, 167, 183, 183, 183, 184, 190, 190, 196, 196, 212, 213, 224, 224, 227, 228, 249, 249, 251, 251, 262, 262, 263, 263, 269, 270, 292, 292, 300, 300, 311, 311, 321, 322, 324, 324, 336, 336, 346, 346], "q = (1/2, 0, 1/2)": [53, 53, 69, 69, 76, 76, 86, 86, 105, 105, 121, 121, 125, 125, 140, 141, 151, 151, 161, 161, 169, 169, 177, 178, 182, 183, 189, 189, 196, 197, 201, 202, 221, 221, 228, 228, 232, 232, 247, 247, 256, 256, 266, 266, 273, 273, 287, 287, 300, 301, 310, 310, 316, 317, 321, 322, 346, 346, 365, 365], "q = (0, 1/2, 0)": [57, 57, 72, 72, 82, 82, 102, 102, 105, 105, 110, 110, 122, 122, 138, 138, 153, 153, 157, 158, 166, 166, 169, 169, 177, 178, 190, 190, 204, 205, 206, 206, 216, 216, 234, 234, 243, 243, 251, 252, 258, 258, 275, 276, 280, 280, 290, 290, 297, 297, 309, 309, 312, 312, 321, 322, 342, 342, 366, 366], "q = (1/2, 0, 0)": [61, 63, 66, 80, 85, 91, 91, 91, 93, 94, 98, 102, 148, 149, 150, 152, 157, 160, 160, 160, 161, 162, 173, 174, 181, 185, 189, 193, 194, 196, 202, 211, 213, 215, 224, 224, 224, 231, 239, 247, 249, 259, 264, 266, 268, 274, 283, 290, 296, 303, 305, 309, 313, 322, 323, 326, 355, 358, 362, 367], "q = (1/2, 1/2, 0)": [64, 64, 77, 77, 82, 82, 84, 84, 104, 104, 111, 111, 123, 123, 130, 130, 153, 153, 162, 162, 168, 168, 175, 175, 188, 189, 194, 194, 195, 195, 206, 206, 229, 230, 232, 233, 238, 238, 246, 246, 254, 255, 262, 262, 268, 268, 284, 284, 297, 298, 307, 307, 313, 313, 338, 338, 346, 346, 354, 354]}, "dispersion_cm-1": {"(ζ, 0, 0)": {"ζ = 0": [0, 0, 0, 45, 85, 96, 98, 98, 99, 107, 116, 122, 123, 125, 126, 136, 136, 149, 153, 159, 168, 170, 175, 180, 184, 188, 189, 192, 193, 194, 206, 210, 216, 218, 220, 227, 232, 235, 256, 257, 258, 262, 264, 273, 276, 281, 283, 294, 294, 295, 305, 307, 309, 318, 319, 326, 329, 341, 342, 343], "ζ = 1/4*": [45, 52, 65, 73, 77, 77, 91, 96, 99, 101, 102, 122, 125, 134, 136, 144, 145, 151, 161, 161, 165, 169, 172, 181, 183, 190, 193, 194, 197, 201, 204, 206, 216, 218, 224, 225, 230, 239, 241, 243, 260, 261, 265, 271, 273, 279, 280, 289, 298, 300, 303, 304, 314, 322, 324, 326, 347, 348, 353, 355], "ζ = 1/2": [61, 63, 66, 80, 85, 91, 91, 91, 93, 94, 98, 102, 148, 149, 150, 152, 157, 160, 160, 160, 161, 162, 173, 174, 181, 185, 189, 193, 194, 196, 202, 211, 213, 215, 224, 224, 224, 231, 239, 247, 249, 259, 264, 266, 268, 274, 283, 290, 296, 303, 305, 309, 313, 322, 323, 326, 355, 358, 362, 367]}, "(0, ζ, 0)": {"ζ = 0": [0, 0, 0, 45, 85, 96, 98, 98, 99, 107, 116, 122, 123, 125, 126, 136, 136, 149, 153, 159, 168, 170, 175, 180, 184, 188, 189, 192, 193, 194, 206, 210, 216, 218, 220, 227, 232, 235, 256, 257, 258, 262, 264, 273, 276, 281, 283, 294, 294, 295, 305, 307, 309, 318, 319, 326, 329, 341, 342, 343], "ζ = 1/4*": [38, 42, 51, 73, 75, 91, 94, 95, 104, 106, 114, 117, 121, 131, 133, 135, 141, 141, 160, 162, 162, 169, 170, 176, 183, 194, 194, 194, 198, 200, 207, 207, 208, 218, 224, 233, 236, 247, 253, 257, 258, 260, 266, 274, 277, 283, 283, 291, 296, 302, 305, 307, 312, 316, 320, 320, 335, 335, 352, 361], "ζ = 1/2": [57, 57, 72, 72, 82, 82, 102, 102, 105, 105, 110, 110, 122, 122, 138, 138, 153, 153, 157, 158, 166, 166, 169, 169, 177, 178, 190, 190, 204, 205, 206, 206, 216, 216, 234, 234, 243, 243, 251, 252, 258, 258, 275, 276, 280, 280, 290, 290, 297, 297, 309, 309, 312, 312, 321, 322, 342, 342, 366, 366]}, "(0, 0, ζ)": {"ζ = 0": [0, 0, 0, 45, 85, 96, 98, 98, 99, 107, 116, 122, 123, 125, 126, 136, 136, 149, 153, 159, 168, 170, 175, 180, 184, 188, 189, 192, 193, 194, 206, 210, 216, 218, 220, 227, 232, 235, 256, 257, 258, 262, 264, 273, 276, 281, 283, 294, 294, 295, 305, 307, 309, 318, 319, 326, 329, 341, 342, 343], "ζ = 1/4*": [21, 32, 48, 52, 78, 86, 88, 97, 103, 111, 113, 120, 123, 130, 135, 136, 144, 148, 149, 160, 167, 167, 175, 182, 187, 190, 191, 192, 197, 198, 207, 210, 217, 218, 221, 226, 231, 242, 247, 256, 260, 261, 266, 273, 278, 281, 281, 293, 295, 296, 298, 300, 309, 313, 330, 336, 337, 342, 347, 353], "ζ = 1/2": [42, 42, 63, 63, 71, 71, 93, 94, 108, 108, 112, 112, 130, 130, 139, 139, 142, 142, 157, 157, 166, 166, 180, 180, 190, 190, 193, 194, 205, 205, 209, 209, 213, 213, 220, 220, 229, 230, 255, 255, 265, 265, 273, 273, 275, 275, 289, 289, 294, 294, 296, 297, 311, 311, 338, 339, 344, 344, 359, 359]}}, "density_of_states": {"bin_width_cm-1": 20, "percent_of_modes": [0, 0, 3, 4, 7, 6, 6, 6, 8, 8, 7, 7, 6, 8, 6, 8, 4, 5, 1]}, "mean_frequency_cm-1": 206, "mean_frequency_by_element_cm-1": {"Y": 131, "Mn": 188, "Sc": 214, "S": 233}, "debye_temperature_of_the_mean_frequency_K": 395, "widest_gap_cm-1": 0, "zero_point_energy_meV_per_atom": 38.3, "vibrational_free_energy_meV_per_atom": {"50 K": 38, "100 K": 35, "200 K": 20, "298 K": -5, "600 K": -125, "1000 K": -342}, "vibrational_entropy_J_per_K_mol_atoms": {"50 K": 2.3, "100 K": 8.4, "200 K": 20.3, "298 K": 29.0, "600 K": 45.6, "1000 K": 58.1}, "isochoric_heat_capacity_J_per_K_mol_atoms": {"50 K": 5.1, "100 K": 13.1, "200 K": 20.5, "298 K": 22.7, "600 K": 24.4, "1000 K": 24.7}, "isochoric_specific_heat_at_298_K_J_per_g_K": 0.484, "mean_on_site_force_constant_N_per_m": {"Y": 112, "Mn": 135, "Sc": 141, "S": 113}, "rms_displacement_along_one_axis_at_298_K_Å": {"Y": 0.098, "Mn": 0.089, "Sc": 0.089, "S": 0.093}, "rms_displacement_along_one_axis_at_0_K_Å": {"Y": 0.043, "Mn": 0.045, "Sc": 0.047, "S": 0.052}, "rms_displacement_by_axis_at_298_K_Å": {"Y": {"a": 0.098, "b": 0.081, "c": 0.112}, "Mn": {"a": 0.088, "b": 0.095, "c": 0.087}, "Sc": {"a": 0.09, "b": 0.09, "c": 0.091}, "S": {"a": 0.093, "b": 0.09, "c": 0.096}}}, "structure": {"cell": {"a": 6.301, "b": 7.052, "c": 11.114, "beta": 124.51}, "sites": [["Y", "4e", 0.2082, 0.1074, 0.749], ["Mn", "2a", 0, 0, 0], ["Sc", "2d", 0.5, 0, 0.5], ["S", "4e", 0.1062, 0.179, 0.4318], ["S", "4e", 0.2554, 0.6745, 0.4398], ["S", "4e", 0.3774, 0.0398, 0.2391]], "relaxed_in": "r²SCAN", "starting_structure": "a calculated one from the Alexandria database"}, "ground_state": {"method": "r²SCAN", "program": "dft", "energy_above_hull_meV_per_atom": 36, "magnetic_order": "antiferromagnetic"}, "notes_on_the_results": {"notes": ["For the interpolation, each force constant is shared among its pair's periodic images, with weights that fall as the seventh power of their distance, and the shares are then adjusted to meet Born and Huang's conditions of rotational invariance and zero stress. That leaves the modes at the superlattice's own wavevectors as they were calculated.", "No Born charges could be had, so the LO–TO splitting is left out near Γ, and the top of each band of modes may be too low. So may the highest frequency, and any gap between the bands may be too wide or not be real.", "The zone's boundary is listed only where a wave doubles the cell. The softest mode there has 44% of its kinetic energy on Y, 37% on S and 10% on Mn, and moves the atoms mostly along a.", "The spectrum has no gap wider than 6 cm⁻¹.", "The forces are those of its calculated antiferromagnetic order at 0 K.", "The dispersion's lines are in the reciprocal axes of the conventional cell, and run from Γ up to the wave that doubles the primitive cell. A point with * is interpolated, which is least sure for the lowest branches, and can make a real mode imaginary, or an imaginary one real. The moments make some equivalent directions unlike. Each line is only one of those, and its indices don't say which. Without the LO–TO splitting, its longitudinal modes may be too low at ζ = 0, and any interpolated point is less sure.", "The remaining notes are on the crystal's structure and ground state.", "In rougher runs, whose k-points may differ, another magnetic order lies only 0.5 meV per Mn above the one that is given, and has a gap in r²SCAN that is about 0.4 eV narrower.", "Without a U, the gap in r²SCAN of a compound with moments on an open d shell can be several times too narrow."]}, "run_times": {"this_property": ["r²SCAN single point, 289 runs (spin-polarised): from 1.9 min (40 atoms, 96 k-points) to 11 min (80 atoms, 48 k-points) on 16 vCPUs, summing to 22 h.", "PBEsol+U single point, 3 runs (40 atoms, spin-polarised): from 13 s (12 k-points) to 62 s (120 k-points) on 16 vCPUs (AMD EPYC), summing to 89 s.", "PBEsol+U search for the lowest filling of the orbitals (40 atoms, 4 k-points, spin-polarised, light settings): 18 s on 4 vCPUs (AMD EPYC).", "PBEsol+U relaxation, 2 runs (40 atoms, spin-polarised): 42 s (54 k-points, 2 steps) and 46 s (24 k-points, 7 steps) on 16 vCPUs (AMD EPYC).", "PBEsol+U single point with band energies, 3 runs (40 atoms, 120 k-points, spin-polarised): from 81 s (bands at 29 k-points) to 2.8 min (bands at 185 k-points) on 16 vCPUs, summing to 6.6 min.", "phonopy, phonon spectrum and thermal properties from given force constants (20 atoms): 2 s on 4 vCPUs (AMD EPYC).", "phonopy, phonon spectrum and thermal properties from given force constants (20 atoms): 7 s on 1 vCPU (Intel Xeon).", "phonopy, phonon density of states from given force constants (20 atoms): 2 s on 1 vCPU (Intel Xeon).", "phonopy, phonon dispersion from given force constants (20 atoms): 1 s on 1 vCPU (Intel Xeon).", "Together these used 360 vCPU-hours."]}}